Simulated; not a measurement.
{"formula": "Cs3HF2", "space_group": "I4/mmm", "property": "relaxed structure and formation energy", "method": {"name": "r²SCAN+rVV10", "program": "dft"}, "notes": ["A learned potential took the relaxation's first steps, and DFT finished it. No distortion of lower symmetry was looked for, except any that an order of spins or orbitals brings, so the crystal may be unstable against one.", "The hull is built from a list of measured and predicted phases of these elements, in the same method. Most of those were relaxed by a learned potential and then loosely by DFT, which in a few left the potential's cell as it was.", "A label such as Cs1 counts that element's sites, in the structure's order.", "The formation energy is relative to bcc Cs, H₂ molecules and F₂ molecules.", "The gap in r²SCAN+rVV10 is typically 20 to 30% too narrow, by our tests."], "caution": "Some of these results are doubtful; see the notes after them.", "structure": {"cell": {"a": 4.259, "c": 18.085}, "sites": [["Cs", "2a", 0, 0, 0], ["Cs", "4e", 0, 0, 0.3305], ["H", "2b", 0, 0, 0.5], ["F", "4e", 0, 0, 0.1666]], "relaxed_in": "r²SCAN+rVV10", "before_relaxation": {"source": "a calculated one, made by putting other elements into a structure from the Materials Project or the Crystallography Open Database and relaxing it with the learned potential PET-OMat", "space_group": "I4/mmm", "cell": {"a": 4.367, "c": 18.492}, "sites": [["Cs", "2a", 0, 0, 0], ["Cs", "4e", 0, 0, 0.331], ["H", "2b", 0, 0, 0.5], ["F", "4e", 0, 0, 0.1671]]}}, "values": {"formation_energy_eV_per_atom": -2.037, "energy_above_hull_meV_per_atom": 9, "cohesive_energy_eV_per_atom": 3.11, "band_gap_eV": 3.21, "gap_is_direct": false, "least_direct_gap_eV": 3.28, "density_g_per_cm3": 4.43, "volume_Å3_per_atom": 27.34, "magnetic_order": "none", "dimensions_of_bonding": 3, "is_polar": false, "nearest_neighbours_Å": {"Cs–F": 2.96, "Cs–H": 3.01}, "neighbours": {"Cs1": "4 H at 3.01 Å and 2 F at 3.01 Å (F–Cs–F 180°) [CsH₄F₂ octahedron]", "Cs2": "5 F (1 at 2.96 and 4 at 3.01 Å) and 1 H at 3.07 Å [CsF₅H octahedron]", "H": "6 Cs (4 at 3.01 and 2 at 3.07 Å)", "F": "6 Cs (1 at 2.96 and 5 at 3.01 Å)"}, "lowest_mixture_of_other_formulas": [{"formula": "CsF", "space_group": "Fm-3m", "share_of_atoms": 0.667, "formation_energy_eV_per_atom": -2.919, "structure_is_from": "the Materials Project"}, {"formula": "CsH", "space_group": "Pm-3m", "share_of_atoms": 0.333, "formation_energy_eV_per_atom": -0.3, "structure_is_from": "the Materials Project"}], "energy_above_that_mixture_meV_per_atom": 9}, "notes_on_the_results": {"notes": ["The CsH in the mixture lies 7 meV per atom below a measured form, which is in space group Fm-3m (COD 9008622).", "Another structure of this formula, one from OQMD in space group P-3m1, lies 4 meV per atom below the crystal, which counts as a tie, and has nearly the same volume.", "No moments survive from a start with parallel spins.", "The band gap is indirect, from the zone-boundary point k = (0.5, 0, 0.5) to the zone-boundary point k = (0, 0, 1). The least direct gap lies at the zone-boundary point k = (0.5, 0, 0.5). Here k is in the reciprocal axes of the conventional cell."], "on_the_method": {"known_error": "On compounds with a large volume per atom in our tests, it missed measured formation enthalpies by 0.06 eV per atom and volumes by 1.7% on average. Its competing phases and elements may have used any of our builds. Put on one zero, their energies agreed within 0.13 meV per atom in nine of ten, but about one magnetic run in fifty ended in another state."}}, "run_times": {"relaxation_and_ground_state": ["r²SCAN+rVV10 single point, 2 runs (6 atoms): 4 s (64 k-points, spin-polarised) and 5 s (243 k-points) on 4 vCPUs (Intel Xeon).", "r²SCAN+rVV10 relaxation (6 atoms, 64 k-points, 4 steps): 8 s on 4 vCPUs (Intel Xeon).", "r²SCAN+rVV10 single point with band energies, 2 runs (6 atoms, 64 k-points): 6 s (bands at 20 k-points) and 9 s (bands at 56 k-points) on 4 vCPUs.", "Together these used 2.1 vCPU-minutes."]}}